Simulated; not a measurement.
{"formula": "Sr2MgZrS5", "space_group": "Cmc2_1", "property": "band gap", "method": {"name": "HSE06, without phonons or spin–orbit coupling, but for the values that name the coupling", "program": "dft", "known_error": "In our tests on 150 semiconductors to which it gave 1 to 4 eV, HSE06 missed the measured gap by 0.3 eV on average, and was up to about 1 eV too narrow in ionic ones."}, "notes": ["Coordinates of k are in the reciprocal axes of the conventional cell."], "values": {"band_gap_eV": 2.08, "gap_type": "indirect", "valence_top_at": "Γ", "conduction_bottom_at": "zone-boundary point k = (0, 1, 0)", "least_direct_gap_eV": 2.15, "least_direct_gap_at": "Γ", "band_gap_with_spin_orbit_eV": 2.07}, "structure": {"cell": {"a": 3.95, "b": 16.83, "c": 12.851}, "sites": [["Sr", "4a", 0, 0.0946, 0], ["Sr", "4a", 0, 0.1305, 0.3636], ["Mg", "4a", 0, 0.4486, 0.219], ["Zr", "4a", 0, 0.2196, 0.6451], ["S", "4a", 0, 0.0668, 0.6127], ["S", "4a", 0, 0.2731, 0.0075], ["S", "4a", 0, 0.3004, 0.2752], ["S", "4a", 0, 0.3667, 0.6712], ["S", "4a", 0, 0.4986, 0.8897]], "relaxed_in": "r²SCAN", "starting_structure": "a calculated one from the Alexandria database"}, "ground_state": {"method": "r²SCAN", "program": "dft", "energy_above_hull_meV_per_atom": 36, "band_gap_eV": 1.56, "magnetic_order": "none"}, "notes_on_the_results": {"notes": ["The gap with spin–orbit coupling is HSE06's, less the 0.01 eV that the coupling takes from the gap in r²SCAN on this structure."]}, "run_times": {"this_property": ["HSE06 single point with band energies (18 atoms, 24 k-points, bands at 3 k-points): 42 s on 16 vCPUs (AMD EPYC).", "r²SCAN+SOC single point with band energies (18 atoms, 24 k-points, with a search for the band edges over many further k-points): 2.6 min on 16 vCPUs (Intel Xeon).", "Together these used 52 vCPU-minutes.", "Of these, the runs added for a study of the band edges with spin–orbit coupling (methods run: r²SCAN+SOC) used 41 vCPU-minutes.", "A calculation may also rest on runs that weren't added for it."]}}